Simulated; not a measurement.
{"formula": "ZnN2H4Te", "space_group": "P2_1", "property": "Bader charges", "method": {"name": "r²SCAN+rVV10, with Bader's analysis of the density", "program": "our DFT code", "known_error": "In our tests on over 100 crystals, our DFT code's and VASP's mean charges of an element differed by 0.01 e in the median, and by about 0.3 e at most, in perchlorates, where our DFT code's match a calculation with all the electrons."}, "notes": ["Sites are numbered by element in the order of the structure's list, and are given only where an element's atoms differ by 0.05 e or more.", "A Bader charge is not an oxidation state: in a salt it's usually smaller, and in an alloy it also counts how the atoms share the space.", "Our own script averages the atoms' charges, and gives any maximum of the density on a bond between two like atoms of a non-metal or metalloid to those atoms.", "The values leave out spin–orbit coupling.", "The remaining notes are on the crystal's structure and ground state.", "The gap in r²SCAN+rVV10 is typically 20 to 30% too narrow, by our tests."], "structure": {"cell": {"a": 4.188, "b": 6.849, "c": 7.224, "beta": 99.5}, "sites": [["Zn", "2a", 0.2317, 0, 0.4484], ["N", "2a", 0.165, 0.8788, 0.1809], ["N", "2a", 0.3928, 0.9531, 0.0681], ["H", "2a", 0.0718, 0.3983, 0.8819], ["H", "2a", 0.203, 0.7319, 0.1967], ["H", "2a", 0.2943, 0.9363, 0.9297], ["H", "2a", 0.4053, 0.1002, 0.0921], ["Te", "2a", 0.2148, 0.3742, 0.3699]], "relaxed_in": "r²SCAN+rVV10", "starting_structure": "a measured one from the Crystallography Open Database"}, "values": {"mean_charges_e": {"Zn": 0.72, "N": -0.79, "H": 0.4, "Te": -0.74}, "charges_of_unlike_sites_e": {"N1": -0.82, "N2": -0.76, "H1": 0.43, "H2": 0.4, "H3": 0.38, "H4": 0.38}, "mean_basin_volumes_Å3": {"Zn": 15.5, "N": 14.4, "H": 4.0, "Te": 42.1}}, "ground_state": {"method": "r²SCAN+rVV10", "program": "our DFT code", "energy_above_hull_meV_per_atom": 134, "magnetic_order": "none"}, "run_times": {"this_property": ["Our DFT code, r²SCAN+rVV10 single point with Bader charges (16 atoms, 200 k-points): 14 s on 16 vCPUs (AMD EPYC)."]}}